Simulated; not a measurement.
{"formula": "BiSc3S6", "space_group": "P2_1/m", "property": "Seebeck coefficient against doping and temperature", "of": {"carriers": "electrons"}, "method": {"name": "Boltzmann equation at a constant relaxation time, on r²SCAN's bands with spin–orbit coupling", "program": "The DFT code and BoltzTraP2 26.3.1", "known_error": "In our only tests with gaps over 1 eV in r²SCAN, on three oxides and TiCoSb, whose gaps reach 2.2 eV, it fell short of all 14 measured coefficients, typically by a third. Our checks add no k-points between the lines that a note describes, so a value can occasionally be off by several times what they show, above all where many bands cross near an edge, as in a supercell."}, "notes": ["Each mass is that of one parabolic band with as many electrons and the same conductivity or Seebeck coefficient.", "The values without an axis are for grains of all orientations side by side. In so low a symmetry the axes are the conductivity's principal ones, which are found anew at each doping and temperature.", "While one sign of carrier conducts, the coefficient depends on how the relaxation time changes with energy, and not on its length. The second set of values has scattering in proportion to the density of states, which in doped crystals missed measurements by more, nearly always falling short, and sometimes had the wrong sign.", "The highest power factor is sought among the dopings of 10¹⁷ to 10²¹ per cm³ that give the coefficient the carriers' own sign, and leave the Fermi level within 0.5 eV of the gap.", "Doping only moves the Fermi level in the static crystal's bands, which is crude at 10²¹ per cm³. Phonon drag and polarons are left out, and whether the crystal can be so doped or so heated isn't calculated.", "The remaining notes are on the crystal's structure and ground state.", "Without spin–orbit coupling, the gap in r²SCAN of a compound of Pb, Bi or Po can be far wider than the real one, as it is in PbTe and Bi₂Te₃.", "With spin–orbit coupling a gap in r²SCAN is usually too narrow, so it needn't be nearer the real one than the gap without."], "structure": {"cell": {"a": 10.748, "b": 3.813, "c": 10.882, "beta": 109.63}, "sites": [["Bi", "2e", 0.0355, 0.25, 0.1917], ["Sc", "2e", 0.1607, 0.25, 0.5858], ["Sc", "2e", 0.4416, 0.25, 0.337], ["Sc", "2e", 0.6693, 0.25, 0.9953], ["S", "2e", 0.1223, 0.25, 0.97], ["S", "2e", 0.3911, 0.25, 0.5576], ["S", "2e", 0.4801, 0.25, 0.1144], ["S", "2e", 0.7215, 0.25, 0.7715], ["S", "2e", 0.7976, 0.25, 0.247], ["S", "2e", 0.9197, 0.25, 0.5837]], "relaxed_in": "r²SCAN", "starting_structure": "a calculated one from the Alexandria database"}, "values": {"net_doping_per_cm3": [1e+18, 1e+19, 1e+20, 1e+21], "seebeck_coefficient_microvolt_per_K": {"300 K": [-551, -355, -176, -57], "600 K": [-658, -460, -266, -96], "900 K": [-708, -512, -315, -127]}, "seebeck_coefficient_with_scattering_by_density_of_states_microvolt_per_K": {"300 K": [-470, -274, -100, 13], "600 K": [-584, -386, -194, -30], "900 K": [-645, -450, -254, -73]}, "seebeck_coefficient_by_axis_microvolt_per_K": {"best conducting": {"300 K": [-566, -370, -188, -36], "600 K": [-657, -459, -263, -81], "900 K": [-702, -505, -308, -117]}, "second": {"300 K": [-501, -304, -119, -168], "600 K": [-654, -457, -274, -153], "900 K": [-730, -537, -343, -162]}, "third": {"300 K": [-513, -317, -140, -143], "600 K": [-675, -478, -288, -140], "900 K": [-729, -534, -338, -158]}}, "conductivity_over_relaxation_time_1e18_per_ohm_m_s": {"300 K": [0.017, 0.17, 1.4, 7.4], "600 K": [0.0094, 0.094, 0.88, 5.7], "900 K": [0.006, 0.06, 0.58, 4.3]}, "conductivity_over_relaxation_time_by_axis_1e18_per_ohm_m_s": {"best conducting": {"300 K": [0.038, 0.38, 3.5, 18], "600 K": [0.023, 0.22, 2.1, 13], "900 K": [0.014, 0.14, 1.4, 9.7]}, "second": {"300 K": [0.008, 0.077, 0.54, 2.3], "600 K": [0.0033, 0.033, 0.3, 2.3], "900 K": [0.0023, 0.023, 0.22, 1.9]}, "third": {"300 K": [0.0045, 0.044, 0.31, 1.4], "600 K": [0.0023, 0.023, 0.21, 1.5], "900 K": [0.0016, 0.016, 0.16, 1.2]}}, "undoped_seebeck_coefficient_microvolt_per_K": {"900 K": 481}, "undoped_seebeck_coefficient_with_scattering_by_density_of_states_microvolt_per_K": {"900 K": 578}, "undoped_seebeck_coefficient_by_axis_microvolt_per_K": {"best conducting": {"900 K": 279}, "second": {"900 K": 766}, "third": {"900 K": 651}}, "undoped_conductivity_over_relaxation_time_1e18_per_ohm_m_s": {"900 K": 0.00041}, "undoped_conductivity_over_relaxation_time_by_axis_1e18_per_ohm_m_s": {"best conducting": {"900 K": 0.00068}, "second": {"900 K": 0.00038}, "third": {"900 K": 0.00016}}, "undoped_carriers_of_each_sign_per_cm3": {"900 K": 1.8e+16}, "fermi_level_above_the_conduction_band_bottom_eV": {"300 K": [-0.1, -0.04, 0.03, 0.14], "600 K": [-0.28, -0.16, -0.04, 0.11], "900 K": [-0.49, -0.31, -0.13, 0.07]}, "conductivity_mass_in_electron_masses": {"300 K": [1.7, 1.7, 2.0, 3.8], "600 K": [3.0, 3.0, 3.2, 5.0], "900 K": [4.7, 4.7, 4.9, 6.6]}, "seebeck_mass_in_electron_masses": {"300 K": [1.6, 1.6, 1.7, 1.9], "600 K": [1.8, 1.8, 1.8, 1.7], "900 K": [1.8, 1.8, 1.8, 1.6]}, "highest_power_factor_over_relaxation_time_1e10_W_per_m_K2_s": {"300 K": 4.5, "600 K": 7.6, "900 K": 8.3}, "doping_at_that_power_factor_per_cm3": {"300 K": 1e+20, "600 K": 3e+20, "900 K": 4e+20}, "seebeck_coefficient_at_that_power_factor_microvolt_per_K": {"300 K": -161, "600 K": -179, "900 K": -191}, "gap_of_these_bands_eV": 1.56}, "ground_state": {"method": "r²SCAN", "program": "dft", "energy_above_hull_meV_per_atom": 47, "magnetic_order": "none"}, "notes_on_the_results": {"notes": ["The bands have a gap of 1.56 eV, against a gap of 1.84 eV without spin–orbit coupling.", "Within 0.3 eV of their bottom, the conduction bands have minima at the zone-boundary point k = (0, 0, 0.5) (one valley), at a point near k = (0.5, 0.43, 0) (2 valleys, 0.15 eV higher) and at the zone-boundary point k = (0.5, 0.5, 0) (one valley, 0.17 eV higher). Here k is in the reciprocal axes of the conventional cell. Valleys with a barrier of under 15 meV between them count as one. Where two bands cross, the interpolation can make the crossing look like a valley.", "The sums count the calculated bands' states within 1.2 eV of the band edges, with BoltzTraP2's limit on the Fermi function's argument (fd._FD_XMAX) set to 60. For the second set, our script finds the mean squared velocity at each energy in bins of 0.005 meV, on up to eight randomly shifted k-meshes.", "BoltzTraP2 interpolated the bands from 447 k-points that symmetry leaves distinct, and misses further points near the edges by about 1 meV. The crystal's lattice planes lie up to 10.2 Å apart, so each k-point near a band edge was put on a line of 12 across the zone, at right angles to those planes. As a check, the sums were repeated with lines of half as many, and with a Fourier series that is smoother from one line to the next, each time with other random shifts. That changes the given tables of Seebeck coefficients and conductivities by 3% or less, with a coefficient's size taken as at least 86 μV/K and at most 500.", "The undoped values hang on the gap, and the coefficient above all on the assumption that electrons and holes have the same relaxation time. At 900 K they hold only for a perfect crystal, since a real one's defects can outnumber so few carriers. At 300 and 600 K so few carriers cross the gap that they aren't given."]}, "run_times": {"this_property": ["r²SCAN+SOC single point with band energies, 3 runs (20 atoms, 24 k-points): from 24 s (bands at 30 k-points) to 55 s (bands at 96 k-points) on 16 vCPUs (AMD EPYC), summing to 2.0 min.", "r²SCAN+SOC single point with band energies, 2 runs (20 atoms, 24 k-points, bands at 150 k-points): 73 s to 3.6 min each on 16 vCPUs (Intel Xeon).", "BoltzTraP2, band interpolation and Boltzmann transport, 3 runs (20 atoms, 20 bands): from 14 s (447 irreducible k-points) to 15 s (339 irreducible k-points) on 4 vCPUs (AMD EPYC), summing to 43 s.", "BoltzTraP2, band interpolation and search for valleys (20 atoms, 20 bands, 153 irreducible k-points): 2 s on 4 vCPUs (AMD EPYC).", "Together these used 1.9 vCPU-hours."]}}